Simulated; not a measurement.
{"title": "A matched pair for the selective deposition of Mo: Mo(CO)₆, with benzaldehyde as the inhibitor, on Mo(110) and on SiO₂", "precursor": "Mo(CO)₆ [hexacarbonylmolybdenum]", "inhibitor": "benzaldehyde", "co-reactant": "H₂ [hydrogen]", "series": ["Selective deposition: Mo(CO)₆ [hexacarbonylmolybdenum], after each inhibitor, on two surfaces. The first is bare Mo(110), and the second is amorphous SiO₂ with 4.1 OH per nm²"], "method": "Plane-wave PAW DFT, on periodic slabs. Learned potentials quenched any glass and proposed the poses and paths, and r²SCAN+rVV10 refined the lowest, so it gives the structures, bond lengths and charges. The other functionals' energies are single points on those structures, with hybrids only where the slab has a gap. A lower pose or path may exist, and only a few sorts of first reaction were searched. On a layer those were up to three sorts at what is left of the surface, and one attack on the inhibitor.", "known_errors": "Such calculations failed our test of whether they predict a measured selectivity. A kinetic rule, which we fixed beforehand, turned their energies into a call of growth on one surface, on the other, or with no selectivity. It was right for 22 of 50 published cases (44%), where always saying “no selectivity” is right for 25. Of the 25 selective cases it got 6 and had 3 backwards, and it called 9 of the other 25 selective. Where all the functionals agreed it was right for 19 of 38. On 24 further cases it got 11, as does that same guess. This tests the slabs, the energies and that rule together, and says nothing of any one energy's accuracy. The simpler comparisons of rates that are given here weren't tested themselves, and neither they nor the methods' agreement should be read as a forecast of whether or where a film grows. Each surface is one small, ideal patch, which is taken to stay as it is. A rate is that of the most reactive site that was found, however scarce, so a face with few such sites can seem as reactive as one with many. Steps, grain boundaries, dirt, later reactions, the precursor's decomposition in the gas and the growth of nuclei are left out, so a ratio of first steps' rates isn't a film's selectivity. This method's transition states missed our check against measurements: r²SCAN+rVV10 put 18 of 19, mostly of small molecules on silicon and metals, lower against the gas than experiments do, and was off by 0.38 eV on average (76% of their mean size, or 3.7 decades in a rate at 250 °C), and rev-vdW-DF2 by 0.30 eV (59%). A second check judged r²SCAN+rVV10's mean errors by pass marks that we fixed beforehand. Its measurements are mostly of small molecules, and its desorptions mostly of weakly bound ones, near 200 K. The 55 free-energy barriers to desorption from metals were 22% off, mostly too high, which passes, but is no better than guessing one value for all (rev-vdW-DF2 was 30% off, mostly too low, and misses). Without Au and Ag r²SCAN+rVV10's error is 32%, which would miss. The 31 on bare oxides and graphite were 18% off, which passes (rev-vdW-DF2 was 29% off, and misses). The 20 prefactors of desorption were 1.5 decades off, mostly too high, which only just passes, but is no better than guessing one value for all. The 16 free-energy barriers to a first reaction on metals were 26% off, mostly too low, which misses (rev-vdW-DF2 was 26% off, mostly too low, and misses). The 14 free-energy barriers to a layer's decomposition on metals were 51% off, mostly too high, which misses, and is no better than guessing one value for all (rev-vdW-DF2 was 50% off, and misses). The worst was four times too high, in a perfect layer that left its fragments no free site, and 3 more layers gave no value. The 10 chances that a precursor reacts at a collision were 4.2 decades off, too high in 8, which misses, and is no better than guessing one value for all (rev-vdW-DF2 was 4.0 decades off, too high in 8, and misses). About half of those references are our estimates from the dose that saturates a face, whereas the calculation is for its best site. The 12 chances that H₂ or CH₄ reacts at a collision with a metal were 1.6 decades off, too high in 12, which passes (rev-vdW-DF2 was 1.0 decades off, too high in 10, and passes). The 43 full layers' densities were 27% off, which misses. On metals the outcome was right for 42 of 43 molecules that react on heating, and 18 of 27 that leave whole, which misses. Another 5 of its slowest cases hadn't ended. No rate was checked for a precursor of Mo, Ru or Hf, on a native oxide, or for any precursor on a layer. The SiO₂ slab isn't in its lowest form. The values here count from the slab as it was prepared, unless they say otherwise.", "definitions": "Energies are electronic ones, in eV, with no zero-point term. A binding energy, a top and a reaction energy count from the surface and the molecule apart, and are negative where they lie lower. A reaction's top is its highest saddle, or what stands in for one, and its products may lie higher still. Its barrier is that top above the whole molecule's bound state, as it's given. No barrier was searched between that state and the gas or a path's start, so the desorption barrier is taken as the binding's size. A reaction's values are those of the site where its path was followed, and its product may lie lower at another. A table of the fastest reaction's rates takes each method's own fastest at each temperature. But on a layer each reaction's way in from the gas was followed too, and gives the top where it's the harder step. A layer's loss counts from the intact layer, with any co-reactant apart. It's that of one of the better-held molecules, so a weaker one may go sooner, and the last ones later. A method that has no value for it is given r²SCAN+rVV10's in the fates. Those and the uptakes are a freshly dosed layer's, before any co-reactant. A star marks what is bound to the surface, and ·H a molecule or ligand that has taken up a hydrogen.", "rates": {"about": "Rates are by transition-state theory, from each named method's energies on r²SCAN+rVV10's structures, with a value for each temperature. The spread is the range of the methods' logarithms. rev-vdW-DF2 and optB88-vdW are close kin, so their agreement shows little. Gases are ideal, with their translation, rigid rotation, symmetry number and spin. Calculated vibrations are r²SCAN+rVV10's harmonic ones, of the whole molecule and of the surface's light atoms that it engages. A small imaginary one counts as real, and any under 50 cm⁻¹ is raised to that. Estimated vibrations come from a rule of ours, which turns a gas's rigid motions into soft vibrations and is fitted to calculated ones, so their prefactors are only typical ones. On 919 calculated states, most of them outside that fit, it misses the free energy's thermal part by 12% on average (about 13-fold in a rate at 280 °C), and by far more with bulky ligands, so it's shifted to match a like calculated state where there is one. For a bulky precursor that is bonded or reacting on an insulator's layer, that shift instead comes from fits of ours to how tightly its structure is held, made on about 4,000 calculated states. With each face left out in turn, they miss those states' thermal part by 5% on average (about threefold in a rate at 250 °C). They're less sure in the most crowded states, and at a top that is no saddle. On a conductor's layer the same fits are used, and are less sure, since they were made on insulators. They're corrected there by half of their mean miss on the clean face, for that precursor or else for others. Every site is taken to cover 0.2 nm², to match the calculated one, to ignore its neighbours and to trap each molecule that strikes it while it's empty. Desorption follows from that by detailed balance. “At once” marks a constant over kT/h, about 10¹³ s⁻¹, where this theory fails and no spread is given. A reaction's rate is how fast an unreacted site is converted for good, if that were its only reaction. A product can fall back until its by-product leaves, or until a further step uses it up, which is assumed to take a second. Only the time that a site spends unreacted is counted, so a rate can exceed that step's. A reaction with no barrier, whose product lies below the bound molecule, is taken straight from the gas, with no wait as that molecule, so its rate is an upper limit. A layer's group that leaves as a molecule counts as lost only once it's in the gas. An H atom that splits off an arriving molecule on a metal is assumed not to return. The rate includes the wait for a molecule, so it can't exceed the collisions, and methods that all reach that limit may still differ on the barrier. Tunnelling, other conformers and a weakly bound molecule's free gliding are left out, so the spread isn't the whole error. These are single steps on an ideal face, and not rates of growth.", "celsius": [150, 250, 350], "pressures_Pa": {"precursor": 10, "inhibitor": 100, "co-reactant": 100}}, "surfaces": {"Mo(110)": {"is": "bare Mo(110)", "work_function_eV": {"r²SCAN+rVV10": 4.74}}, "SiO₂": {"is": "amorphous SiO₂ with 4.1 OH per nm²", "note": "This is one patch of 1.5 nm² of one glass, whose sites differ from each other and from other patches'. It has strained small rings, and hollows about 5 Å deep.", "slab's_band_edges_from_the_vacuum_eV": {"r²SCAN+rVV10": {"highest_filled": -8.15, "lowest_empty": -1.93}, "HSE06-D3(BJ)": {"highest_filled": -9.09, "lowest_empty": -1.75}}}}, "precursor_on_the_clean_surfaces": {"Mo(110)": {"cell": "1.12 nm², 64 atoms before the gas, 3×3 k-points and 540 eV", "doubts": ["Some of these results are doubtful; see the notes after them."], "whole_molecule": {"held_by": "9 bonds between its C and the face's Mo, 4 bonds between its Mo and the face's Mo and 5 bonds between its O and the face's Mo", "shortest_distances_Å": {"its C to the face's Mo": 2.02, "its Mo to the face's Mo": 2.69, "its O to the face's Mo": 2.12}, "its_most_stretched_bond": "Mo–C, by 22%", "bader_charge_of_the_bound_molecule_e": -3.18, "binding_energy_eV": {"r²SCAN+rVV10": -5.35, "rev-vdW-DF2": -4.77, "optB88-vdW": -4.51, "spread": "0.84 eV (16%)"}, "vibrations": "calculated", "desorption": {"log10_prefactor_per_second_at_250_C": 20.0, "log10_rate_constant_per_second": {"r²SCAN+rVV10": [-44.3, -32.0, -23.7], "rev-vdW-DF2": [-37.4, -26.4, -19.0], "optB88-vdW": [-34.3, -23.9, -16.9], "spread": [10.0, 8.1, 6.8]}}}, "fastest_reaction_by_r²SCAN+rVV10_at_250_C": {"equation": "Mo(CO)₆ → Mo(CO)₅* + CO*", "doubts": ["Some of these results are doubtful; see the notes after them."], "sort": "scission of its Mo–CO bond", "lengths_at_its_top_Å": {"Mo–C, parting": 2.7}, "bader_charge_of_the_gas's_atoms_at_its_end_e": -3.06, "barrier_eV": {"r²SCAN+rVV10": 0.04, "rev-vdW-DF2": 0.15, "optB88-vdW": 0.19, "spread": "0.15 eV"}, "top_eV": {"r²SCAN+rVV10": -5.31, "rev-vdW-DF2": -4.62, "optB88-vdW": -4.32, "spread": "0.99 eV (19%)"}, "reaction_energy_eV": {"r²SCAN+rVV10": -5.92, "rev-vdW-DF2": -5.3, "optB88-vdW": -5.03, "spread": "0.89 eV (15%)"}, "vibrations": "calculated", "log10_prefactor_per_second_at_250_C": 12.5, "notes_on_the_results": {"doubts": ["One of its bonds parts where no saddle was located, so its saddle is that of another stage.", "Its reaction energy is that of a lower form of the product, to which no way was calculated."]}}, "log10_rate_of_the_fastest_reaction_per_site_per_second": {"r²SCAN+rVV10": [4.2, 4.1, 4.1], "rev-vdW-DF2": [4.2, 4.1, 4.1], "optB88-vdW": [4.2, 4.1, 4.1], "spread": [0.0, 0.0, 0.0]}, "notes_on_the_results": {"doubts": ["The bound molecule has a bond far longer than in the gas (Mo–C, by 22%), so it's only loosely called whole."]}}, "SiO₂": {"cell": "1.45 nm², 101 atoms before the gas, 1×1 k-points and 540 eV", "whole_molecule": {"held_by": "2 hydrogen bonds between its O and the face's H", "shortest_distances_Å": {"its O to the face's H": 1.9}, "bader_charge_of_the_bound_molecule_e": 0.0, "binding_energy_eV": {"r²SCAN+rVV10": -0.76, "rev-vdW-DF2": -0.64, "optB88-vdW": -0.95, "HSE06-D3(BJ)": -0.89, "ωB97M-V": -0.78, "spread": "0.31 eV (41%)"}, "vibrations": "calculated", "desorption": {"log10_prefactor_per_second_at_250_C": 17.6, "log10_rate_constant_per_second": {"r²SCAN+rVV10": [9.9, 11.4, 12.3], "rev-vdW-DF2": [11.3, 12.5, "at once"], "optB88-vdW": [7.5, 9.5, 10.8], "HSE06-D3(BJ)": [8.3, 10.1, 11.3], "ωB97M-V": [9.6, 11.1, 12.2], "spread": [3.8, 3.0, null]}}}, "fastest_reaction_by_r²SCAN+rVV10_at_250_C": {"equation": "Mo(CO)₆ → Mo(CO)₅* + CO", "sort": "loss of its CO to the gas", "lengths_at_its_top_Å": {"Mo–C, parting": 3.02, "Mo–O, forming": 2.88}, "barrier_eV": {"r²SCAN+rVV10": 1.13, "rev-vdW-DF2": 1.16, "optB88-vdW": 1.09, "HSE06-D3(BJ)": 1.14, "ωB97M-V": 0.99, "spread": "0.17 eV (15%)"}, "top_eV": {"r²SCAN+rVV10": 0.37, "rev-vdW-DF2": 0.52, "optB88-vdW": 0.14, "HSE06-D3(BJ)": 0.25, "ωB97M-V": 0.22, "spread": "0.38 eV (103%)"}, "reaction_energy_with_the_by_product_in_the_gas_eV": {"r²SCAN+rVV10": 0.25, "rev-vdW-DF2": 0.41, "optB88-vdW": 0.06, "HSE06-D3(BJ)": 0.16, "ωB97M-V": 0.05, "spread": "0.36 eV (144%)"}, "desorption_barrier_of_the_by_product_eV": {"r²SCAN+rVV10": 0.11, "rev-vdW-DF2": 0.09, "optB88-vdW": 0.14, "HSE06-D3(BJ)": 0.12, "ωB97M-V": 0.11, "spread": "0.05 eV (45%)"}, "vibrations": "calculated", "log10_prefactor_per_second_at_250_C": 13.3}, "log10_rate_of_the_fastest_reaction_per_site_per_second": {"r²SCAN+rVV10": [-5.7, -4.7, -4.0], "rev-vdW-DF2": [-7.4, -6.1, -5.2], "optB88-vdW": [-2.9, -2.5, -2.1], "HSE06-D3(BJ)": [-4.2, -3.5, -3.0], "ωB97M-V": [-3.8, -3.2, -2.7], "spread": [4.5, 3.6, 3.1]}}}, "inhibitor_on_the_clean_surfaces": {"Mo(110)": {"cell": "1.12 nm², 64 atoms before the gas, 3×3 k-points and 540 eV", "whole_molecule": {"held_by": "1 bond between its O and the face's Mo and 12 bonds between its C and the face's Mo", "shortest_distances_Å": {"its O to the face's Mo": 1.98, "its C to the face's Mo": 2.17}, "its_most_stretched_bond": "O–C, by 12%", "bader_charge_of_the_bound_molecule_e": -1.69, "binding_energy_eV": {"r²SCAN+rVV10": -4.69, "rev-vdW-DF2": -4.22, "optB88-vdW": -3.94, "spread": "0.75 eV (16%)"}, "vibrations": "calculated", "desorption": {"log10_prefactor_per_second_at_250_C": 19.7, "log10_rate_constant_per_second": {"r²SCAN+rVV10": [-36.7, -25.9, -18.6], "rev-vdW-DF2": [-31.1, -21.3, -14.8], "optB88-vdW": [-27.8, -18.7, -12.6], "spread": [8.9, 7.2, 6.0]}}}, "fastest_reaction_by_r²SCAN+rVV10_at_250_C": {"equation": "benzaldehyde → C₇H₅O* + H*, by C–H scission", "doubts": ["Some of these results are doubtful; see the notes after them."], "sort": "scission of one of its C–H bonds", "lengths_at_its_top_Å": {"C–H, parting": 1.69}, "bader_charge_of_the_gas's_atoms_at_its_end_e": -2.41, "barrier_eV": {"r²SCAN+rVV10": 0.72, "rev-vdW-DF2": 0.66, "optB88-vdW": 0.7, "spread": "0.06 eV (8%)"}, "top_eV": {"r²SCAN+rVV10": -3.97, "rev-vdW-DF2": -3.55, "optB88-vdW": -3.24, "spread": "0.73 eV (18%)"}, "reaction_energy_eV": {"r²SCAN+rVV10": -4.93, "rev-vdW-DF2": -4.43, "optB88-vdW": -4.14, "spread": "0.79 eV (16%)"}, "vibrations": "calculated", "log10_prefactor_per_second_at_250_C": 13.0, "notes_on_the_results": {"doubts": ["By r²SCAN+rVV10 at 250 °C its H could return within a second, so its rate holds only if that H is carried off.", "Its reaction energy is that of a lower form of the product, to which no way was calculated."]}}, "log10_rate_of_the_fastest_reaction_per_site_per_second": {"r²SCAN+rVV10": [5.3, 5.3, 5.3], "rev-vdW-DF2": [5.4, 5.3, 5.3], "optB88-vdW": [5.3, 5.3, 5.3], "spread": [0.1, 0.0, 0.0]}}, "SiO₂": {"cell": "1.45 nm², 101 atoms before the gas, 1×1 k-points and 540 eV", "whole_molecule": {"held_by": "2 hydrogen bonds between its O and the face's H", "shortest_distances_Å": {"its O to the face's H": 1.7}, "bader_charge_of_the_bound_molecule_e": 0.08, "binding_energy_eV": {"r²SCAN+rVV10": -1.34, "rev-vdW-DF2": -1.26, "optB88-vdW": -1.52, "HSE06-D3(BJ)": -1.42, "ωB97M-V": -1.31, "spread": "0.26 eV (19%)"}, "vibrations": "calculated", "desorption": {"log10_prefactor_per_second_at_250_C": 18.5, "log10_rate_constant_per_second": {"r²SCAN+rVV10": [3.9, 6.7, 8.6], "rev-vdW-DF2": [4.7, 7.4, 9.2], "optB88-vdW": [1.6, 4.9, 7.1], "HSE06-D3(BJ)": [2.9, 5.9, 7.9], "ωB97M-V": [4.1, 6.9, 8.8], "spread": [3.1, 2.5, 2.1]}}}, "fastest_reaction_by_r²SCAN+rVV10_at_250_C": {"equation": "O–H* + benzaldehyde → O–(benzaldehyde·H)*", "doubts": ["Some of these results are doubtful; see the notes after them."], "sort": "addition of the face's O–H across its C=O bond", "lengths_at_its_top_Å": {"O–H, parting": 2.07, "H–O, forming": 0.98, "C–O, forming": 2.31}, "bader_charge_of_the_gas's_atoms_at_its_end_e": 0.05, "barrier_eV": {"r²SCAN+rVV10": 1.45, "rev-vdW-DF2": 1.34, "optB88-vdW": 1.35, "HSE06-D3(BJ)": 1.52, "ωB97M-V": 1.54, "spread": "0.20 eV (14%)"}, "top_eV": {"r²SCAN+rVV10": 0.11, "rev-vdW-DF2": 0.07, "optB88-vdW": -0.18, "HSE06-D3(BJ)": 0.1, "ωB97M-V": 0.23, "spread": "0.41 eV (373%)"}, "reaction_energy_eV": {"r²SCAN+rVV10": -0.96, "rev-vdW-DF2": -0.83, "optB88-vdW": -1.01, "HSE06-D3(BJ)": -1.09, "ωB97M-V": -1.03, "spread": "0.26 eV (27%)"}, "vibrations": "calculated", "log10_prefactor_per_second_at_250_C": 12.9, "notes_on_the_results": {"doubts": ["By r²SCAN+rVV10 at 250 °C its product mostly falls back, so its rate rests on the assumed further step, and would be higher if that is quicker.", "Its reaction energy is that of a lower form of the product, to which no way was calculated."]}}, "log10_rate_of_the_fastest_reaction_per_site_per_second": {"r²SCAN+rVV10": [-6.2, -6.5, -7.2], "rev-vdW-DF2": [-6.9, -7.7, -7.7], "optB88-vdW": [-7.7, -6.6, -6.4], "HSE06-D3(BJ)": [-5.9, -5.3, -6.6], "ωB97M-V": [-5.9, -5.8, -7.1], "spread": [1.8, 2.4, 1.3]}, "other_reactions": [{"equation": "benzaldehyde → C₇H₆O*, with new covalent bonds", "r²SCAN+rVV10": {"reaction_energy_eV": -1.39}}]}}, "inhibitor_layers": {"Mo(110)": {"form": "a layer of C₇H₅O from benzaldehyde, held by O–Mo and C–Mo bonds (benzaldehyde → C₇H₅O* + ½ H₂)", "molecules_in_the_cell": 3, "molecules_per_nm2": 2.0, "height_Å": 2.9, "bonds_to_the_face": {"O–Mo": {"for_each_molecule": 1.7, "mean_Å": 2.14}, "C–Mo": {"for_each_molecule": 12.0, "mean_Å": 2.42}}, "share_of_the_face_hidden_from_above": 0.8, "widest_opening_from_above_Å": 2.3, "widest_opening_with_one_missing_Å": 6.7, "energy_of_adding_the_first_eV": {"r²SCAN+rVV10": -4.05, "rev-vdW-DF2": -3.75, "optB88-vdW": -3.48, "spread": "0.57 eV (14%)"}, "loss_by_H₂": {"equation": "C₇H₅O* + H₂ → benzaldehyde + H*", "doubts": ["Some of these results are doubtful; see the notes after them."], "top_eV": {"r²SCAN+rVV10": -0.08, "rev-vdW-DF2": -0.02, "optB88-vdW": -0.02, "spread": "0.06 eV"}, "note": "In r²SCAN+rVV10 its top is crossed far faster than this, and the rate is set by the escape of what leaves.", "reaction_energy_with_the_by_product_adsorbed_eV": {"r²SCAN+rVV10": -1.15, "rev-vdW-DF2": -0.95, "optB88-vdW": -0.88, "spread": "0.27 eV (23%)"}, "reaction_energy_with_the_by_product_in_the_gas_eV": {"r²SCAN+rVV10": 2.92, "rev-vdW-DF2": 2.67, "optB88-vdW": 2.51, "spread": "0.41 eV (14%)"}, "vibrations": "calculated", "log10_rate_per_molecule_per_second": {"r²SCAN+rVV10": [-30.3, -20.7, -14.8], "rev-vdW-DF2": [-25.3, -17.0, -12.6], "optB88-vdW": [-22.6, -15.4, -11.3], "spread": [7.7, 5.3, 3.5]}, "notes_on_the_results": {"doubts": ["Its path passes through a minimum at -1.14 eV in r²SCAN+rVV10, and its rate includes the wait there, with another state's vibrations standing in for that minimum's.", "One of its bonds parts where no saddle was located, so its saddle is that of another stage.", "Its saddle is very loose, or another motion's."]}}}, "SiO₂": {"form": "a layer of C₇H₇O from benzaldehyde, held by C–O bonds, in place of some of the face's H (benzaldehyde + H* → C₇H₇O*)", "molecules_in_the_cell": 5, "molecules_per_nm2": 3.4, "height_Å": 5.0, "bonds_to_the_face": {"C–O": {"for_each_molecule": 1.0, "mean_Å": 1.44}}, "hydrogen_bonds": {"its O–H to the face's O": {"for_each_molecule": 0.4, "mean_Å": 1.98}}, "share_of_the_face_hidden_from_above": 0.85, "widest_opening_from_above_Å": 2.9, "widest_opening_with_one_missing_Å": 3.8, "face's_protons_left_in_the_cell": {"O–H": 1}, "energy_of_adding_the_first_eV": {"r²SCAN+rVV10": -0.96, "rev-vdW-DF2": -0.82, "optB88-vdW": -1.01, "HSE06-D3(BJ)": -1.09, "ωB97M-V": -1.03, "spread": "0.27 eV (28%)"}, "notes_on_the_results": {"doubts": ["By r²SCAN+rVV10 this form wouldn't be taken up in 100 s at 100 Pa and then stay for a second, between 100 and 300 °C, so the layer may not form."]}}}, "precursor_on_a_full_layer": {"Mo(110)": {"cell": "1.54 nm², with 127 atoms in the slab and its layer, 2×2 k-points and a cutoff of 540 eV", "whole_molecule": {"held_by": "bonding of its O to the face's Mo", "shortest_distances_Å": {"its O to the face's Mo": 2.25}, "height_of_its_Mo_above_the_undisturbed_layer's_highest_heavy_atom_Å": 2.9, "bader_charge_of_the_bound_molecule_e": -0.15, "binding_energy_eV": {"r²SCAN+rVV10": -0.79, "rev-vdW-DF2": -0.54, "optB88-vdW": -0.74, "spread": "0.25 eV (32%)"}, "vibrations": "estimated", "desorption": {"log10_prefactor_per_second_at_250_C": 17.3, "log10_rate_constant_per_second": {"r²SCAN+rVV10": [8.3, 10.0, 11.2], "rev-vdW-DF2": [11.2, 12.4, "at once"], "optB88-vdW": [8.9, 10.5, 11.6], "spread": [2.9, 2.4, null]}}}, "fastest_reaction_by_r²SCAN+rVV10_at_250_C": {"equation": "[C₇H₅O]* + Mo(CO)₆ → [C₇H₅O]Mo(CO)₅* + CO, where the inhibitor's group is in square brackets", "doubts": ["Some of these results are doubtful; see the notes after them."], "sort": "an attack at a lone pair of the inhibitor's O", "reaction_energy_with_the_by_product_in_the_gas_eV": {"r²SCAN+rVV10": 0.19, "rev-vdW-DF2": 0.33, "optB88-vdW": 0.12, "spread": "0.21 eV (111%)"}, "desorption_barrier_of_the_by_product_eV": {"r²SCAN+rVV10": 1.54, "rev-vdW-DF2": 1.4, "optB88-vdW": 1.37, "spread": "0.17 eV (11%)"}, "vibrations": "estimated", "notes_on_the_results": {"doubts": ["No barrier was found on the path to its product.", "That nothing hinders its way from the gas is the learned potential's finding alone."]}}, "log10_rate_of_the_fastest_reaction_per_site_per_second": {"r²SCAN+rVV10": [1.8, 0.8, 0.9], "rev-vdW-DF2": [-0.9, -0.5, -0.2], "optB88-vdW": [1.5, 1.5, 1.5], "spread": [2.7, 2.0, 1.7]}}, "SiO₂": "It wasn't calculated, since this layer isn't shown to stay at any of these temperatures, by any of the methods."}, "precursor_on_a_layer_with_one_molecule_missing": {"Mo(110)": {"cell": "1.54 nm², with 114 atoms in the slab and its layer, 2×2 k-points and a cutoff of 540 eV", "doubts": ["Some of these results are doubtful; see the notes after them."], "not_searched": ["No further reaction was searched, since in the learned potential the precursor reacts freely with the face itself."], "whole_molecule": {"held_by": "bonding of its C to the face's Mo, bonding of its Mo to the face's Mo and bonding of its O to the face's Mo", "shortest_distances_Å": {"its C to the face's Mo": 2.06}, "height_of_its_Mo_above_the_undisturbed_layer's_highest_heavy_atom_Å": 0.0, "bader_charge_of_the_bound_molecule_e": -3.24, "binding_energy_eV": {"r²SCAN+rVV10": -5.12, "rev-vdW-DF2": -4.49, "optB88-vdW": -4.23, "spread": "0.89 eV (17%)"}, "vibrations": "estimated", "desorption": {"log10_prefactor_per_second_at_250_C": 19.6, "log10_rate_constant_per_second": {"r²SCAN+rVV10": [-40.8, -29.2, -21.4], "rev-vdW-DF2": [-33.4, -23.2, -16.4], "optB88-vdW": [-30.3, -20.7, -14.3], "spread": [10.5, 8.5, 7.1]}}}, "fastest_reaction_by_r²SCAN+rVV10_at_250_C": {"equation": "Mo(CO)₆ → its products* (Mo–C parted)", "doubts": ["Some of these results are doubtful; see the notes after them."], "sort": "the reaction of a pose as DFT relaxed it", "reaction_energy_eV": {"r²SCAN+rVV10": -6.27, "rev-vdW-DF2": -5.52, "optB88-vdW": -5.17, "spread": "1.10 eV (18%)"}, "vibrations": "estimated", "notes_on_the_results": {"doubts": ["No barrier was found on the path to its product, so its rate is an upper limit.", "That nothing hinders its way from the gas is the learned potential's finding alone."]}}, "log10_rate_of_the_fastest_reaction_per_site_per_second": {"r²SCAN+rVV10": [4.2, 4.2, 4.1], "rev-vdW-DF2": [4.2, 4.2, 4.1], "optB88-vdW": [4.2, 4.2, 4.1], "spread": [0.0, 0.0, 0.0]}, "notes_on_the_results": {"doubts": ["It counts as whole here, but has taken so much charge from the surface that it has all but reacted."]}}, "SiO₂": "It wasn't calculated, since this layer isn't shown to stay at any of these temperatures, by any of the methods."}, "comparison": {"about": "These are calculated steps on ideal slabs, and no forecast of whether or where a film grows, even where the methods agree. A rule that we built on such steps called 22 of 50 published cases of selective deposition rightly (44%), where always saying “no selectivity” gets 25. What follows comes from the same states as the rates above. The precursor's uptake is how often an empty site gains it for at least a second. Where the bound molecule stays that long, every collision is assumed to count, less any that a calculated saddle before that state turns back. Otherwise it's the collisions times the chance of its likeliest reaction that leaves its central atom there. It has a range where a product can fall back or carry that atom off, or where the whole molecule, if it ignored its neighbours, would fill most sites but leaves within a second, as the further step that uses that state up takes a second or no time. Where r²SCAN+rVV10 has a by-product leave within that second, its calculated exit is the further step, and gives no range. By our own criterion the inhibitor stays where a lone molecule takes the layer's form within 100 s at 100 Pa, and then can't return to the gas within a second. A form that loses an H to a metal, or an acidic one to a bare metallic nitride's N or a metal's adsorbed O (whose hop to the metal is assumed), stays instead unless it's over 0.2 eV uphill in free energy, with that H adsorbed or gone as H₂ at 0.1 Pa, and always where we lack the H's energy. The layer is then taken to be complete, unless heat removes one of its molecules, or takes one over the top of a scission on a metal (other than a β hydrogen's), within a second, which may only thin it, and the precursor then has no rate. Nor has it where a form that wouldn't last crosses such a top, or loses one of two fragments other than H, sooner than it returns to the gas. Otherwise, where no form stays the surface is taken to be clean, though a few molecules may still break there, and where only another form does, whose layer wasn't calculated, the precursor has no rate. A layer is full by our own cut-off on what a further molecule gains, and a missing molecule's site is as it was before the inhibitor came. Further bonds, cross-links and reactions of a molecule's leftover ligands are left out, and only a few sorts of loss were searched. A form that has given off a by-product is assumed not to return, though on a hydroxylated oxide it might, by taking a neighbouring OH's proton.", "the_inhibitor's_fate": {"Mo(110)": {"note": "These leave out its decomposition, which has no calculated rate.", "r²SCAN+rVV10": ["stays unless it decomposes", "stays unless it decomposes", "stays unless it decomposes"], "rev-vdW-DF2": ["stays unless it decomposes", "stays unless it decomposes", "stays unless it decomposes"], "optB88-vdW": ["stays unless it decomposes", "stays unless it decomposes", "stays unless it decomposes"]}, "SiO₂": {"r²SCAN+rVV10": ["doesn't stay", "doesn't stay", "doesn't stay"], "rev-vdW-DF2": ["doesn't stay", "doesn't stay", "doesn't stay"], "optB88-vdW": ["doesn't stay", "doesn't stay", "doesn't stay"], "HSE06-D3(BJ)": ["reacts too slowly to stay", "doesn't stay", "doesn't stay"], "ωB97M-V": ["reacts too slowly to stay", "doesn't stay", "doesn't stay"]}}, "log10_of_the_precursor's_uptake_on_Mo(110)_over_that_on_SiO₂": {"without the inhibitor": {"r²SCAN+rVV10": [9.9, 8.8, 8.1], "rev-vdW-DF2": [11.6, 10.3, 9.3], "optB88-vdW": [7.1, 6.6, 6.2], "spread": [4.5, 3.7, 3.1]}}, "at_250_C": {"the inhibitor": "By r²SCAN+rVV10, on Mo(110) the inhibitor stays unless it decomposes, and on SiO₂ it doesn't stay. On Mo(110) one more molecule would still lower the free energy, by about 1.2 eV, so a real layer is probably denser, and may block better. On Mo(110) no rate is given for the layer's loss by heat. The film's own surface is like Mo(110), so in this model further doses of the inhibitor would fare on the film as they do there.", "without the inhibitor": "By r²SCAN+rVV10, on Mo(110) the precursor binds by 5.4 eV and stays, and is assumed to be taken up at every collision, which is an upper limit, as any barrier on its way in is left out. On Mo(110) its bound state already has a bond far longer than in the gas, and so is partly reacted. On SiO₂ the precursor is taken up by reacting (Mo(CO)₆ → Mo(CO)₅* + CO), at about 10^-5 s⁻¹. Its calculated uptake is at least tenfold faster on Mo(110) by all 3 methods."}}, "run_times": {"about": "Measured hours of all the calculations that this pair draws on, most of which other records share. A card is a GPU.", "programs": ["dft", "dft", "PET-MAD-S 1.6.0", "simple-dftd3 1.7"], "r²SCAN+rVV10": {"core_hours": 999.14, "card_hours": 0.15}, "rev-vdW-DF2": {"core_hours": 128.97}, "optB88-vdW": {"core_hours": 119.64}, "HSE06-D3(BJ)": {"core_hours": 0.22, "card_hours": 0.1}, "ωB97M-V": {"core_hours": 0.92, "card_hours": 0.2}, "searches, and other runs": {"core_hours": 320.41, "card_hours": 0.19}}}